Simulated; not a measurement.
{"formula": "CsHSi2O5", "space_group": "Pnma", "property": "electric field gradients and quadrupole couplings", "method": {"name": "r²SCAN", "program": "dft", "known_error": "In our tests on 74 crystals, 83 quadrupole couplings of various elements lay typically 10% from the measured ones, and within 25% four times in five, though small ones can be far off."}, "notes": ["The gradients are for atoms at rest. Vzz is the tensor's principal value of largest size. A coupling is the size of eQVzz/h, for the isotope's tabulated quadrupole moment Q (Stone, IAEA, INDC(NDS)-0833, 2021). A site's number counts its element's sites in the structure's order.", "Our tests had no ²H. Where water or a CH₃, NH₃ or NH₄ group turns, a measured coupling is an average, and can be far smaller.", "The remaining notes are on the crystal's structure and ground state.", "The gap in r²SCAN is typically 20 to 30% too narrow, by our tests."], "structure": {"cell": {"a": 4.984, "b": 8.84, "c": 12.866}, "sites": [["Cs", "4c", 0.0721, 0.25, 0.4436], ["H", "4a", 0, 0, 0], ["Si", "8d", 0.027, 0.5701, 0.1818], ["O", "4c", 0.4508, 0.25, 0.6556], ["O", "8d", 0.1036, 0.027, 0.0822], ["O", "8d", 0.221, 0.532, 0.2808]], "relaxed_in": "r²SCAN", "starting_structure": "a calculated one from the Materials Project"}, "values": {"sites": {"Cs": {"Vzz_1e21_V_per_m2": 10.3, "asymmetry": 0.37, "isotope": "133Cs", "quadrupole_coupling_size_MHz": 0.85, "highest_NQR_line_MHz": 0.18}, "H": {"Vzz_1e21_V_per_m2": 0.4, "asymmetry": 0.26, "isotope": "2H", "quadrupole_coupling_size_MHz": 0.028, "highest_NQR_line_MHz": 0.023}, "Si": {"Vzz_1e21_V_per_m2": -3.22, "asymmetry": 0.18}, "O1": {"Vzz_1e21_V_per_m2": 8.86, "asymmetry": 0.03, "Vzz_axis": "along b", "isotope": "17O", "quadrupole_coupling_size_MHz": 5.49, "highest_NQR_line_MHz": 1.65}, "O2": {"Vzz_1e21_V_per_m2": 6.16, "asymmetry": 0.52, "Vzz_axis": "at 33° to the line to its nearest atom, an H", "isotope": "17O", "quadrupole_coupling_size_MHz": 3.81, "highest_NQR_line_MHz": 1.09}, "O3": {"Vzz_1e21_V_per_m2": 8.14, "asymmetry": 0.27, "Vzz_axis": "at 21° to its shortest bond (to Si)", "isotope": "17O", "quadrupole_coupling_size_MHz": 5.04, "highest_NQR_line_MHz": 1.49}}}, "ground_state": {"method": "r²SCAN", "program": "dft", "energy_above_hull_meV_per_atom": 0, "magnetic_order": "none"}, "notes_on_the_results": {"notes": ["By Löwdin's projections, O1's p orbital along the axis of Vzz holds 1.60 electrons, and the two across it 1.81 each on average; O2's p orbital along the axis of Vzz holds 1.58 electrons, and the two across it 1.77 each on average; O3's p orbital along the axis of Vzz holds 1.59 electrons, and the two across it 1.80 each on average. These counts move charge from anions to cations, so they compare only between sites with like neighbours, and to about 0.03 electron. In our tests such counts followed large changes of a gradient, but not always those of about 10%."]}, "run_times": {"this_property": ["r²SCAN single point with electric field gradients (36 atoms, 72 k-points): 10 s on 16 vCPUs (AMD EPYC).", "r²SCAN single point (36 atoms, 72 k-points): 25 s on 16 vCPUs (AMD EPYC).", "Together these used 9.3 vCPU-minutes."]}}